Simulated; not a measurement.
{"formula": "V2PdPt3", "space_group": "Pmm2", "property": "Bader charges", "method": {"name": "r²SCAN, with Bader's analysis of the density", "program": "our DFT code", "known_error": "In our tests on over 100 crystals, our DFT code's and VASP's mean charges of an element differed by 0.01 e in the median, and by about 0.3 e at most, in perchlorates, where our DFT code's match a calculation with all the electrons."}, "notes": ["Sites are numbered by element in the order of the structure's list, and are given only where an element's atoms differ by 0.05 e or more.", "A Bader charge is not an oxidation state: in a salt it's usually smaller, and in an alloy it also counts how the atoms share the space.", "Our own script averages the atoms' charges, and gives any maximum of the density on a bond between two like atoms of a non-metal or metalloid to those atoms.", "Electrons between the atoms, as in an electride, count as an atom's unless the density has a maximum there.", "The values leave out spin–orbit coupling.", "The remaining notes are on the crystal's structure and ground state.", "r²SCAN can give a metal moments that are too large, or that the real one lacks, and can choose the wrong order."], "values": {"mean_charges_e": {"V": 1.27, "Pd": -0.4, "Pt": -0.71}, "charges_of_unlike_sites_e": {"Pt1": -0.71, "Pt2": -0.67, "Pt3": -0.76}, "mean_basin_volumes_Å3": {"V": 9.6, "Pd": 15.4, "Pt": 17.5}}, "structure": {"cell": {"a": 2.731, "b": 3.822, "c": 8.335}, "sites": [["V", "1a", 0, 0, 0], ["V", "1d", 0.5, 0.5, 0.4995], ["Pd", "1a", 0, 0, 0.6648], ["Pt", "1a", 0, 0, 0.3422], ["Pt", "1d", 0.5, 0.5, 0.1624], ["Pt", "1d", 0.5, 0.5, 0.836]], "relaxed_in": "r²SCAN", "starting_structure": "a calculated one from the Open Quantum Materials Database"}, "ground_state": {"method": "r²SCAN", "program": "our DFT code", "energy_above_hull_meV_per_atom": 5, "magnetic_order": "antiferromagnetic"}, "run_times": {"this_property": ["Our DFT code, r²SCAN single point with Bader charges (12 atoms, 486 k-points, spin-polarised): 3.2 min on 16 vCPUs (AMD EPYC)."]}}